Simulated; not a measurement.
{"formula": "Fr2RbBiCl6", "space_group": "P2_1/c", "property": "relaxed structure and formation energy", "method": {"name": "r²SCAN+rVV10", "program": "dft", "known_error": "On compounds with a large volume per atom in our tests, it missed measured formation enthalpies by 0.06 eV per atom and volumes by 1.7% on average."}, "notes": ["The values with spin–orbit coupling rest on a further run, with no atom moved. All the others leave it out. In our tests on four compounds of Pb, formation energies lay 0.12 eV per atom below measured enthalpies on average without the coupling, and 0.03 below with it.", "The hull is built from a list of measured and predicted phases of these elements, in the same method. Most of those were relaxed by a learned potential and then loosely by DFT, which in a few left the potential's cell as it was.", "A label such as Cl1 counts that element's sites, in the structure's order.", "Nearly all the compounds of Fr from which the hull is built are copies of like elements' compounds, so a missing competing phase is likelier than usual.", "Francium has no stable isotope, so this crystal is radioactive.", "Without spin–orbit coupling, the gap in r²SCAN+rVV10 of a compound of Pb, Bi or Po can be far wider than the real one, as it is in PbTe and Bi₂Te₃.", "With spin–orbit coupling a gap in r²SCAN+rVV10 is usually too narrow, so it needn't be nearer the real one than the gap without."], "structure": {"cell": {"a": 7.75, "b": 8.295, "c": 13.899, "beta": 124.14}, "sites": [["Fr", "4e", 0.2731, 0.0636, 0.7516], ["Rb", "2a", 0, 0, 0], ["Bi", "2d", 0.5, 0, 0.5], ["Cl", "4e", 0.2038, 0.0122, 0.2686], ["Cl", "4e", 0.241, 0.6754, 0.0322], ["Cl", "4e", 0.3609, 0.2206, 0.035]], "relaxed_in": "r²SCAN+rVV10", "before_relaxation": {"source": "a guess, made by putting other elements into another crystal's structure, with its cell estimated from like compounds, by learned potentials and a fit to DFT's volumes", "space_group": "P2_1/c", "cell": {"a": 8.031, "b": 8.39, "c": 14.03, "beta": 124.83}, "sites": [["Fr", "4e", 0.2701, 0.0577, 0.7501], ["Rb", "2a", 0, 0, 0], ["Bi", "2d", 0.5, 0, 0.5], ["Cl", "4e", 0.1791, 0.0307, 0.2713], ["Cl", "4e", 0.2692, 0.6875, 0.0436], ["Cl", "4e", 0.3704, 0.2311, 0.0534]]}}, "values": {"formation_energy_eV_per_atom": -1.921, "energy_above_hull_meV_per_atom": 13, "band_gap_eV": 4.45, "gap_is_direct": false, "least_direct_gap_eV": 4.47, "density_g_per_cm3": 4.28, "volume_Å3_per_atom": 36.97, "magnetic_order": "none", "formation_energy_with_spin_orbit_eV_per_atom": -1.875, "band_gap_with_spin_orbit_eV": 3.35, "least_direct_gap_with_spin_orbit_eV": 3.37, "dimensions_of_bonding": 3, "is_polar": false, "nearest_neighbours_Å": {"Bi–Cl": 2.71, "Rb–Cl": 3.13, "Fr–Cl": 3.53}, "neighbours": {"Fr": "9 Cl at 3.53 to 4.26 Å [1 more Cl at 4.83 Å]", "Rb": "6 Cl (2 at 3.13, 2 at 3.14 and 2 at 3.16 Å) [RbCl₆ octahedron, angles 86 to 94°]", "Bi": "6 Cl at 2.71 Å [BiCl₆ octahedron]", "Cl1": "1 Bi at 2.71 Å, 1 Rb at 3.13 Å and 3 Fr (1 at 3.59, 1 at 3.60 and 1 at 4.26 Å)", "Cl2": "1 Bi at 2.71 Å, 1 Rb at 3.16 Å and 3 Fr (1 at 3.53, 1 at 3.83 and 1 at 3.90 Å)", "Cl3": "1 Bi at 2.71 Å, 1 Rb at 3.14 Å and 3 Fr (1 at 3.60, 1 at 3.83 and 1 at 3.88 Å)"}, "lowest_mixture_of_other_formulas": [{"formula": "Fr3BiCl6", "space_group": "C2/c", "share_of_atoms": 0.667, "formation_energy_eV_per_atom": -1.934, "structure_is_by_analogy": true}, {"formula": "Rb3BiCl6", "space_group": "P2_1/c", "share_of_atoms": 0.333, "formation_energy_eV_per_atom": -1.933, "structure_is_by_analogy": true}], "energy_above_that_mixture_meV_per_atom": 13}, "notes_on_the_results": {"notes": ["DFT reaches this structure both by itself and after a learned potential has taken the relaxation's first steps. No distortion of lower symmetry was looked for, except any that an order of spins or orbitals brings, so the crystal may be unstable against one.", "The formation energy is relative to bcc Fr (a calculated form, as the solid has never been made), bcc Rb, rhombohedral Bi and Cl₂ molecules.", "Another structure of this formula, one built by analogy with a form of Cs₂RbBiCl₆, in space group Fm-3m, lies 18 meV per atom above the crystal.", "No moments survive from a start with parallel spins.", "The band gap is indirect, from the zone-boundary point k = (0, 0.5, 0.5) to the zone-boundary point k = (0.5, 0, −1). The least direct gap lies at the zone-boundary point k = (0.5, 0, −1). Here k is in the reciprocal axes of the conventional cell."]}, "run_times": {"relaxation_and_ground_state": ["The learned potential PET-MAD, first guess at the structure, which DFT may not use (20 atoms): 14 s on 4 vCPUs (Intel Xeon).", "r²SCAN+rVV10 single point, 2 runs (20 atoms, 18 k-points, spin-polarised): 53 to 65 s each on 16 vCPUs (Intel Xeon).", "r²SCAN+rVV10 single point (20 atoms, 8 k-points): 73 s on 4 vCPUs (Intel Xeon).", "r²SCAN+rVV10 relaxation, 4 runs (20 atoms): from 71 s (60 k-points, 2 steps) to 4.7 min (18 k-points, 13 steps) on 16 vCPUs (Intel Xeon), summing to 9.5 min.", "r²SCAN+rVV10 single point with band energies, 3 runs (20 atoms, 18 k-points): from 29 s (bands at 10 k-points) to 68 s (bands at 48 k-points) on 16 vCPUs (Intel Xeon), summing to 2.4 min.", "r²SCAN+rVV10+SOC single point with band energies, 2 runs (20 atoms, 8 k-points): 2.7 min (bands at 11 k-points) and 36 min (with a search for the band edges over many further k-points) on 16 vCPUs (Intel Xeon).", "Together these used 14 vCPU-hours."]}}